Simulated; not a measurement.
{"material": "ZnO with Mg on 66.7% of the cation sites, as a (0001) film at +2% biaxial strain", "series": ["ZnO with n Mg on cation sites, in a cell of 48 formula units, as a film at +2% strain: the number n changes", "ZnO with 32 Mg on cation sites, in a cell of 48 formula units, as a film: the strain changes"], "method": "Plane-wave PAW DFT in our DFT code, with static nuclei, in a neutral periodic cell of 48 formula units, Mg32Zn16O48. Structures were searched with the learned potential PET-MAD, which also proposed the steps, and relaxed on r²SCAN+rVV10's forces at the k-point (¼, ¼, ¼). Values in r²SCAN, PBEsol and LDA are each relaxed again in that functional, on its own lattice, and HSE06's are single points on the r²SCAN+rVV10 structures. Energies, gaps and charges are taken on four k-points that include Γ, after a search for lower electronic states, which also tries spin in the main method, and in the others if the gap is narrow. A gap is between the last filled and the first empty level there, a defect's included. The smooth cutoff is centred at 570 eV, or 510 eV in HSE06. The film is a bulk cell with no surfaces, whose plane is held at this strain from the same composition's stress-free wurtzite phase (positive is tensile). Its height is free. The cations are in one fixed quasi-random arrangement. Coordinations are Hoppe's effective ones, with their weighted bond lengths. The layered structure is the wurtzite's own cell, relaxed with each column's mean buckling held at zero, so it needn't be a minimum. Two cells' levels are lined up by the mean electrostatic potential at their O atoms. There is no vibrational, surface or interface energy.", "known_errors": ["The checks against measurements give mean differences, for r²SCAN+rVV10 unless another method is named. Our marks were set beforehand. A value's is in brackets, and changes between compositions or stresses have to be within 50% of their size, with 80% going the right way.", "The lattice constant a, against AlScN and GaScN films: 0.8% off on 13 values (mark 1%); the changes are 31% off; 9 of 9 go the right way. This met our marks.", "The ratio c/a, against AlScN, AlBN, GaScN and ZnMgO films: 0.9% off on 20 values (mark 1.5%); the changes are 33% off; 12 of 12 go the right way. This met our marks.", "The HSE06 gap, against AlScN, AlBN, AlYN and ZnMgO films: 12% off on 13 values (mark 10%); the changes are 39% off; 7 of 8 go the right way. This missed our marks.", "The dopant's share past which rock salt is lower than wurtzite, against where it first appears in films: 33% off on 4 values (mark 25%). This missed our marks. It's 49% against 35 to 40% in AlScN, 37% against 58% in ZnMgO, and 19% against 30% in AlCrN.", "Other dopants weren't checked, nor the effects of vacancies or strain.", "VASP's r²SCAN+rVV10 differs by 1% on 7 energies (of 339 meV per formula unit on average).", "In undoped crystals, on 33 energies (of 350 meV per formula unit on average), the differences from the RPA are 3% for r²SCAN+rVV10, 5% for r²SCAN, 9% for PBEsol, 6% for LDA and 4% for HSE06.", "A doped cell's stress-free phases are searched twice, the second time harder. So a lower form may remain.", "Another quasi-random arrangement of the dopants changed 36 energies between phases by 5% on average, and 27 meV per formula unit at most."], "energy_over_the_wurtzite_phase_meV_per_formula_unit": {"layered hexagonal (held flat)": {"r²SCAN+rVV10": 29.7, "r²SCAN": 40.1, "PBEsol": 37.7, "LDA": 30.0, "HSE06": 62.5, "methods_agree_on_the_sign": "yes"}}, "lowest_of_these": {"r²SCAN+rVV10": "wurtzite", "r²SCAN": "wurtzite", "PBEsol": "wurtzite", "LDA": "wurtzite", "HSE06": "wurtzite"}, "changes": {"from": "ZnO with Mg on 66.7% of the cation sites, as a (0001) film at 0% biaxial strain", "the layered hexagonal (held flat) phase's energy over the wurtzite phase's, in meV per formula unit": {"r²SCAN+rVV10": -105.1, "r²SCAN": -104.2, "PBEsol": -98.4, "LDA": -105.3, "HSE06": -107.2, "methods_agree_on_the_sign": "yes"}, "the wurtzite phase's gap, in eV": {"r²SCAN+rVV10": -0.07, "r²SCAN": -0.09, "PBEsol": -0.09, "LDA": -0.08, "HSE06": -0.11, "methods_agree_on_the_sign": "yes"}, "the wurtzite phase's last filled and first empty levels, in eV": {"HSE06": [0.06, -0.05]}}, "phases": {"wurtzite": {"search": "PET-MAD relaxed 17 starts, of which 17 kept this phase, and r²SCAN+rVV10 refined 1.", "r²SCAN+rVV10": {"a_A": 3.322, "c_A": 4.939, "c_over_a": 1.487, "mean_u": 0.4036, "least_and_most_buckling_of_a_column_A": [0.47, 0.48], "volume_per_cation_site_A3": 23.61, "by_element": {"Mg": {"coordination": 4.0, "bond_A": 1.978, "bader_charge_e": 1.74}, "Zn": {"coordination": 4.0, "bond_A": 1.987, "bader_charge_e": 1.27}, "O": {"coordination": 4.0, "bond_A": 1.981, "bader_charge_e": -1.58}}, "mean_stress_in_the_plane_GPa": 2.9}, "r²SCAN": {"a_A": 3.328, "c_A": 4.974}, "PBEsol": {"a_A": 3.332, "c_A": 4.97}, "LDA": {"a_A": 3.293, "c_A": 4.894}, "gap_eV": {"r²SCAN+rVV10": 2.85, "r²SCAN": 2.87, "PBEsol": 2.2, "LDA": 2.36, "HSE06": 4.02}}, "layered hexagonal (held flat)": {"r²SCAN+rVV10": {"a_A": 3.322, "c_A": 4.403, "c_over_a": 1.325, "mean_u": 0.5, "least_and_most_buckling_of_a_column_A": [0.0, 0.0], "volume_per_cation_site_A3": 21.04, "by_element": {"Mg": {"coordination": 4.4, "bond_A": 1.969, "bader_charge_e": 1.74}, "Zn": {"coordination": 4.0, "bond_A": 1.965, "bader_charge_e": 1.29}, "O": {"coordination": 4.2, "bond_A": 1.969, "bader_charge_e": -1.59}}, "mean_stress_in_the_plane_GPa": -14.0}, "r²SCAN": {"a_A": 3.328, "c_A": 4.421}, "PBEsol": {"a_A": 3.332, "c_A": 4.433}, "LDA": {"a_A": 3.293, "c_A": 4.365}, "gap_eV": {"r²SCAN+rVV10": 2.89, "r²SCAN": 2.94, "PBEsol": 2.26, "LDA": 2.41, "HSE06": 4.14}, "last_filled_and_first_empty_levels'_shifts_from_the_wurtzite_phase_eV": {"HSE06": [0.45, 0.57]}}}, "r²SCAN+rVV10_structure_of_the_wurtzite_phase": {"cell_A": [[9.967, 0.0, 0.0], [0.0, 11.509, 0.0], [0.0, 0.0, 9.879]], "fractional_positions": {"Mg": "0.9982 0.9994 0.0010; 0.9993 0.1679 0.2502; 0.1669 0.4167 0.2463; 0.0006 0.0007 0.4999; 0.9993 0.1688 0.7488; 0.9997 0.5007 0.9980; 0.1661 0.7495 0.0004; 0.1657 0.9159 0.2503; 0.9994 0.4979 0.5011; 0.1655 0.7500 0.4994; 0.1656 0.9175 0.7513; 0.3341 0.9993 0.0011; 0.5004 0.2508 0.9978; 0.3347 0.1680 0.2504; 0.4999 0.4148 0.2511; 0.3322 0.0007 0.4997; 0.3325 0.1665 0.7490; 0.5023 0.4175 0.7494; 0.3350 0.5008 0.0006; 0.4984 0.7515 0.9999; 0.3333 0.6660 0.2520; 0.3321 0.4984 0.5007; 0.5023 0.7487 0.5003; 0.3325 0.6659 0.7501; 0.4991 0.9171 0.7475; 0.6674 0.9970 0.9974; 0.6661 0.1659 0.2469; 0.8336 0.4162 0.2466; 0.8357 0.7508 0.9960; 0.6685 0.6686 0.2468; 0.6691 0.4999 0.4969; 0.8346 0.9178 0.7462", "Zn": "0.1674 0.2487 0.0009; 0.1663 0.2532 0.4992; 0.1684 0.4155 0.7534; 0.9993 0.6663 0.2503; 0.0014 0.6662 0.7497; 0.5013 0.2504 0.5030; 0.5008 0.9167 0.2525; 0.8334 0.2492 0.0007; 0.6659 0.0015 0.5017; 0.8322 0.2520 0.4991; 0.6676 0.1674 0.7522; 0.8309 0.4176 0.7527; 0.6645 0.5000 0.0038; 0.8328 0.9158 0.2528; 0.8318 0.7470 0.5015; 0.6659 0.6653 0.7534", "O": "0.9996 0.0008 0.2029; 0.1669 0.2492 0.2030; 0.9997 0.1670 0.4517; 0.1661 0.4184 0.4472; 0.0007 0.0019 0.7008; 0.1667 0.2504 0.7016; 0.0000 0.1660 0.9502; 0.1676 0.4171 0.9564; 0.9998 0.4997 0.1989; 0.1676 0.7497 0.2023; 0.9996 0.6650 0.4532; 0.1662 0.9167 0.4513; 0.0004 0.4983 0.7028; 0.1674 0.7511 0.7010; 0.0011 0.6662 0.9512; 0.1661 0.9167 0.9535; 0.3329 0.0005 0.2033; 0.5001 0.2500 0.1981; 0.3338 0.1674 0.4522; 0.5003 0.4170 0.4530; 0.3319 0.0002 0.7009; 0.5000 0.2504 0.7062; 0.3343 0.1657 0.9505; 0.4999 0.4171 0.9501; 0.3348 0.4999 0.2019; 0.4992 0.7500 0.2018; 0.3335 0.6661 0.4536; 0.4994 0.9163 0.4566; 0.3343 0.4995 0.7021; 0.4997 0.7493 0.7019; 0.3329 0.6669 0.9514; 0.4993 0.9166 0.9481; 0.6669 0.9988 0.1989; 0.8331 0.2496 0.2023; 0.6662 0.1667 0.4480; 0.8343 0.4171 0.4472; 0.6666 0.0007 0.7046; 0.8324 0.2515 0.7015; 0.6665 0.1652 0.9556; 0.8321 0.4171 0.9553; 0.6658 0.5002 0.2068; 0.8347 0.7510 0.1970; 0.6667 0.6662 0.4471; 0.8332 0.9160 0.4568; 0.6670 0.5007 0.6976; 0.8328 0.7494 0.7051; 0.6662 0.6673 0.9569; 0.8342 0.9165 0.9466"}}, "run_times": ["one phase's search with PET-MAD, and its r²SCAN+rVV10 relaxations in our DFT code (96 atoms): 117 s on 4 vCPUs (AMD EPYC).", "one phase's search with PET-MAD, and its r²SCAN+rVV10 relaxations in our DFT code (96 atoms): 112 s on 8 vCPUs (AMD EPYC).", "one phase's r²SCAN+rVV10 relaxations in our DFT code as a clamped film, with starts and steps from PET-MAD (96 atoms): 126 s on 8 vCPUs (AMD EPYC).", "one route's r²SCAN+rVV10 relaxations and elastic bands in our DFT code, with starts and steps from PET-MAD (96 atoms): 943 s on 8 vCPUs (Intel Xeon).", "r²SCAN+rVV10 single points in our DFT code, with a search for lower electronic states and Bader charges (96 atoms): 428 s on 8 vCPUs (Intel Xeon).", "the phases, bands and saddle relaxed again in r²SCAN, in our DFT code, with steps from PET-MAD (96 atoms): 1,224 s on 8 vCPUs (Intel Xeon).", "r²SCAN single points in our DFT code, with a search for lower electronic states (96 atoms): 79 s on 8 vCPUs (AMD EPYC).", "the phases, bands and saddle relaxed again in PBEsol, in our DFT code, with steps from PET-MAD (96 atoms): 320 s on 8 vCPUs (Intel Xeon).", "PBEsol single points in our DFT code, with a search for lower electronic states (96 atoms): 78 s on 8 vCPUs (Intel Xeon).", "the phases, bands and saddle relaxed again in LDA, in our DFT code, with steps from PET-MAD (96 atoms): 233 s on 8 vCPUs (AMD EPYC).", "LDA single points in our DFT code, with a search for lower electronic states (96 atoms): 79 s on 8 vCPUs (Intel Xeon).", "HSE06 single points in our DFT code, with a search for lower electronic states (96 atoms): 540 s on 16 vCPUs (AMD EPYC)."]}